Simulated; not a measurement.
{"title": "Br₂ breaking the Ge–Ge chain bond of (*Ge)(*GeH)₂GeH, on Ge(110), with one H on each top Ge atom", "sort": "cleavage of a chain bond", "process": "chemical etching, by neutral molecules or atoms in a vacuum, with no ions, light or solvent", "equation": "(*Ge)(*GeH)₂GeH + Br₂(g) → (*Ge)(*GeH)GeHBr + *GeHBr", "notation": "A star marks an atom that is bound to the rest of the solid, a dot a dangling bond, and (g) one molecule or atom in the gas.", "surface": "Ge(110), with one H on each top Ge atom.", "molecules": ["Br₂, bromine"], "series": [{"series": "A molecule breaks one of a surface atom's bonds (the proton's relay: none; the surface: Ge(110), with one H on each top Ge atom; the site: 1; the bond: to *GeH (a chain bond); the atom's end groups: H; the atom's bonds to the solid: 3)", "what_changes": "the etchant", "here": "Br₂"}, {"series": "A molecule breaks one of a surface atom's bonds (the etchant: Br₂; the proton's relay: none; the surface: Ge(110), with one H on each top Ge atom; the site: 1; the atom's end groups: H; the atom's bonds to the solid: 3; the kind of bond: one to the solid)", "what_changes": "the bond", "here": "to *GeH (a chain bond)"}, {"series": "A molecule breaks one of a surface atom's bonds (the etchant: Br₂; the proton's relay: none; the surface: Ge(110), with one H on each top Ge atom; the site: 1; the bond: to *GeH (a chain bond); the atom's bonds to the solid: 3)", "what_changes": "the atom's end groups", "here": "H"}, {"series": "A molecule breaks one of a surface atom's bonds (the etchant: Br₂; the proton's relay: none; the atom's end groups: H; the atom's bonds to the solid: 3; the kind of bond: one to the solid)", "what_changes": "the surface and its site, and where an atom has unlike bonds the one that breaks", "here": "Ge(110), with one H on each top Ge atom; site 1; (*Ge)(*GeH)₂GeH; bond to *GeH (a chain bond)"}], "method": {"slab": "The slab was cut from the bulk crystal, with 5 atomic layers and an H-capped back. The lowest layer and its H are held. For this record DFT relaxed all but the 24 held atoms of the slab's 84 (Ge₆₀H₂₄), in a periodic cell of 12.00 by 11.31 Å at 90° (1.36 nm²) that is 25 Å high. The cell's sides and the held atoms' places were set beforehand, with our DFT code, another plane-wave PAW code.", "dft": "Plane-wave PAW DFT in VASP 6.6.1, with a cutoff of 500 eV, a 2×2 mesh of k-points shifted from Γ by 0.5 and 0.5 of a step, Gaussian smearing of 0.01 eV and a dipole correction. Each gas is one molecule in a box, at the same cutoff. The PAW datasets are VASP's Br_GW, Ge_GW, Ge_d and H_GW, whose projectors are applied in real space on slabs. Of an element's two, the one with the d shell as valence is for its atoms in the bonds that the search named, those that leave, those bound to N, O or F before the step, and a gas's. Structures were converged on r²SCAN+rVV10's own forces, to 0.03 eV/Å unless a doubt says otherwise, by our optimiser, in which a learned potential only chooses the next point. Each energy is then a single point from a fresh start, with its total moment held at a whole number. Where a closed shell on a slab had orbitals that polarise easily, or a narrow gap, a start with opposed moments was tried too, and a triplet if that won, if the gap was narrow or, in r²SCAN+rVV10, if one atom had filled and empty levels close together. A molecule with a small gap was tried at other total moments. Other methods began from r²SCAN+rVV10's moments, and on a slab kept an open shell's total. The lowest state is given, and that search can miss a lower one. The values in HSE06-D3(BJ), rev-vdW-DF2 and RPBE are such single points on r²SCAN+rVV10's structures, and not those methods' own minima or saddles. RPBE has no dispersion term, so can put a state that dispersion binds, as it does a large adsorbed molecule, far too high. Short launches in RPBE start each run, seed its spins, and print the charges of r²SCAN+rVV10's orbitals, which they then hold still. Their energies and forces, of which VASP can warn, aren't used. HSE06's exact exchange is on VASP's coarser grid (PRECFOCK = Fast), which by an estimate puts about 1% of such cases off by 0.02 to 0.05 eV, or over 10% of a small value.", "search": "Paths were searched with the potential PET-MAD (PET-MAD-S 1.6, learned from r²SCAN without spin), with D3(BJ) added. From 2 choices of reacting atoms it relaxed 80 poses with the bonds half made, tried to climb from 2 of them to saddles, and drove the bonds from 26 other starts, and found 0 paths. A path, or another reaction altogether, may exist. Beside those counts, a second search from 22 new starts, with another learned potential, offered DFT no further path. Paths that begin after some other reaction were refused. That was so for 26 of the first search's tries, so another reaction may come first. Products with no other broken bond were also sought from every side of the bond. A further try sought open lines along which to lead the etchant to the bond, but none looked promising in PET-MAD, so DFT followed none.", "zero_point_terms": "They are harmonic, from the vibrations of 12 atoms at and around the reacting bonds, with all the others held. DFT's are from central differences of 0.03 Å, which soften the turning of an X–H, so that a free H₂'s or HF's reads up to about 200i cm⁻¹. "}, "known_errors": ["Where 17 saddles from the same search were set against experiments, mostly for small molecules on silicon and metals, r²SCAN+rVV10's energy from the gas was off by 0.38 eV on average (70% of their mean size), and too low in 16. Against seven measured activation energies of eliminations from silanes, halodisilanes and germanes in the gas, r²SCAN+rVV10 with zero-point terms was off by 0.18 eV on average (8%), and missed our mark on the changes between like reactions (0.28 eV off, or about 100% of their mean size). On those molecules ωB97M-V (7%) and CCSD(T) (5%) met our marks. The highest step of one atom's removal didn't predict the measured activation energies of eight whole etches of Si and SiO₂, and missed our mark. Three of those, all by halogens or their atoms, had a stage for which no path to a stable product was found, and the other five were off by 0.8 eV on average (about 80%). These checks, and any counts of repeated searches, are from calculations in our DFT code, another code. The quickest 26 of 28 steps that were searched afresh in both codes had the same sort of outcome, though in one a search found only a part of the path. Their r²SCAN+rVV10 barriers and other energies differed by a mean 0.018 eV (under 2%), and by at most 0.05 eV but for two reaction energies (0.13 and 0.28 eV), whose searches probably found different products. The other 2 weren't compared.", "In a random 44 steps with a whole barrier, a harder search from another seed moved that by a mean 0.04 eV (3%), and lowered no highest saddle by over 0.05 eV, but in two it found only a barrier 0.3 or 0.5 eV (5 or 48%) higher. Of eight with a partial or stray path, it lowered one by 1.05 eV (75% of those barriers' mean). Of 11 with no barrier, it gave a saddle in one. ", "Energies are electronic ones, extrapolated to no smearing, with no zero-point, thermal or entropy terms and no spin–orbit coupling. They hold for this slab and coverage, and the slab's size wasn't varied for this case."], "doubts": ["In this step both of the molecule's halves form new bonds. A step in which one atom is taken and the rest escapes as a radical wasn't searched, and may be easier."], "reacting_bonds": {"mechanism_searched": "The reacting Ge atom gains Br, and the Ge atom from which it parts gains Br.", "where_the_product's_search_began": "directly", "bonds_to_form": ["Ge49–Br85", "Ge57–Br86"], "bonds_to_break": ["Br85–Br86", "Ge49–Ge57"]}, "outcome": "No path for this step was found, so the barrier is unknown. The search ended thus: “The search with the potential found no path.” The product is the lowest that a separate search with the potential found, relaxed by DFT. That was the first search's, and a lower one was then found.", "values": [{"quantity": "barrier", "definition": "No path was found.", "eV": null}, {"quantity": "reaction energy", "definition": "The energy of the surface after the step less that of the reactants apart. It's negative where the step releases energy.", "eV": {"r²SCAN+rVV10": -1.17, "HSE06-D3(BJ)": -1.28, "rev-vdW-DF2": -1.01, "RPBE": -0.09}, "agreement": "The slab's 3 methods with dispersion agree on the sign, and span 0.27 eV, or 23% of r²SCAN+rVV10's value. RPBE, without dispersion, has the same sign as r²SCAN+rVV10.", "zero_point_term_to_add_eV": {"r²SCAN+rVV10": 0.05}}, {"quantity": "reaction energy to the lowest product found", "definition": "The same equation's energy, to the lowest product of a separate search over sites and conformers, which a learned potential proposed and DFT relaxed. No path to that product was calculated. This case's series take this value. Its route or site: directly. In it Ge49 is bonded to H73, Br85, Ge55 and Ge45; Ge57 is bonded to H81, Br86, Ge40 and Ge51; Br85 is bonded to Ge49; Br86 is bonded to Ge57.", "eV": {"r²SCAN+rVV10": -1.56, "HSE06-D3(BJ)": -1.68, "rev-vdW-DF2": -1.37, "RPBE": -0.49}, "agreement": "The slab's 3 methods with dispersion agree on the sign, and span 0.31 eV, or 20% of r²SCAN+rVV10's value. RPBE, without dispersion, has the same sign as r²SCAN+rVV10."}], "states": {"about": "All of these are r²SCAN+rVV10's, unless a key names another method. An atom's number is its place in the cell, and a bonded neighbour is any atom within about 1.3 times the sum of the covalent radii, which at a saddle can be a mere contact. Energies count from the surface before the step, with any arriving gas far away. Stiff vibrations are the harmonic ones above 1300 cm⁻¹, of the atoms around the reacting bonds alone. A slab's gap and edges are those of the whole thin slab at its k-points, surface states and underside included, so they aren't the material's own. Those points omit Γ, so they can overstate even the slab's gap, and serve only to compare states. Where a molecule has no bound empty level, its LUMO is a state of its box. The dipole is the whole cell's, and is positive where its positive end is on top. Bader's charges are left out where their basins were doubtful, and on a slab with covalent bonds between like atoms, where their signs can mislead. Hirshfeld's are on another scale, and are usually several times smaller. ", "in_order": [{"state": "the surface before the step", "is": "a minimum", "lengths_Å": {"Ge49–Ge57": 2.43}, "stiff_vibrations_per_cm": [2039, 2040, 2044, 2063], "bonded_neighbours_Å": {"Ge49": "H73 1.54, Ge55 2.43, Ge57 2.43, Ge45 2.44", "Ge57": "H81 1.54, Ge49 2.43, Ge51 2.43, Ge40 2.44"}, "hirshfeld_charges_e": {"Ge49": 0.06, "Ge57": 0.06}, "gap_eV": {"r²SCAN+rVV10": 2.13, "HSE06-D3(BJ)": 2.47}, "band_edges_from_the_vacuum_eV": {"r²SCAN+rVV10": {"highest_filled": -4.97, "lowest_empty": -2.84}, "HSE06-D3(BJ)": {"highest_filled": -5.13, "lowest_empty": -2.66}}, "dipole_e_Å": 0.0}, {"state": "the arriving gas", "is": "a molecule of Br₂", "lengths_Å": {"Br85–Br86": 2.29}, "bonded_neighbours_Å": {"Br85": "Br86 2.29", "Br86": "Br85 2.29"}, "hirshfeld_charges_e": {"Br85": 0.0, "Br86": 0.0}, "homo_lumo_gap_eV": {"r²SCAN+rVV10": 2.64, "HSE06-D3(BJ)": 3.7}}, {"state": "the surface after the step", "is": "a minimum", "energy_eV": -1.17, "lengths_Å": {"Ge49–Br85": 2.34, "Ge57–Br86": 2.34, "Br85–Br86": 3.47, "Ge49–Ge57": 4.03}, "stiff_vibrations_per_cm": [2077, 2079, 2084, 2108], "bonded_neighbours_Å": {"Ge49": "H73 1.54, Br85 2.34, Ge55 2.44, Ge45 2.45", "Ge57": "H81 1.54, Br86 2.34, Ge51 2.44, Ge40 2.45", "Br85": "Ge49 2.34", "Br86": "Ge57 2.34"}, "hirshfeld_charges_e": {"Ge49": 0.12, "Ge57": 0.12, "Br85": -0.09, "Br86": -0.09}, "gap_eV": {"r²SCAN+rVV10": 1.89, "HSE06-D3(BJ)": 2.27}, "band_edges_from_the_vacuum_eV": {"r²SCAN+rVV10": {"highest_filled": -5.34, "lowest_empty": -3.45}, "HSE06-D3(BJ)": {"highest_filled": -5.52, "lowest_empty": -3.25}}, "dipole_e_Å": -0.31}]}, "structures": {"about": "Positions in Å of the reacting groups and the atoms that hold them, with the vacuum along +z. The minima and saddles are r²SCAN+rVV10's. The slab is periodic in its plane, so two bonded atoms may be printed a cell apart.", "the surface before the step": "Ge40 8.00 4.24 13.23; Ge45 6.00 0.00 13.23; Ge49 6.00 1.43 15.21; Ge51 10.00 1.43 15.21; Ge55 4.00 2.81 15.21; Ge57 8.00 2.82 15.21; H73 6.00 0.53 16.46; H81 7.99 3.72 16.46", "the surface after the step": "Ge40 8.00 4.30 13.21; Ge45 6.00 -0.06 13.22; Ge49 5.39 0.90 15.39; Ge51 10.02 1.36 15.27; Ge55 3.98 2.87 15.27; Ge57 8.60 3.34 15.38; H73 4.29 -0.10 15.80; H81 9.70 4.33 15.80; Br85 6.85 0.39 17.15; Br86 7.14 3.84 17.14"}, "run_times": ["search for the step's paths with the learned potential PET-MAD and D3(BJ), 2 runs (86 atoms): 527 to 1,468 s each on 16 vCPUs (AMD EPYC).", "starts for a second search with the learned potential PET-MAD and D3(BJ), 2 runs (86 atoms): 197 to 235 s each on 8 vCPUs (AMD EPYC, Intel Xeon).", "searches for saddles and their ends with a learned potential, and not DFT, 2 runs (86 atoms): 67 to 152 s each on one shared H100.", "search for the lowest product with the learned potential PET-MAD and D3(BJ) (86 atoms): 256 s on 16 vCPUs (AMD EPYC).", "r²SCAN+rVV10 relaxation in VASP, with the learned potential PET-MAD choosing the steps, 9 runs (84 to 86 atoms): 259 to 753 s each on 32 vCPUs (AMD EPYC, Intel Xeon).", "r²SCAN+rVV10 single point in VASP, after a rough start in RPBE, 15 runs (84 to 86 atoms): 255 to 6,211 s each on 32 vCPUs (AMD EPYC, Intel Xeon).", "r²SCAN+rVV10 relaxation of a molecule in VASP, with the learned potential PET-MAD choosing the steps (2 atoms): 223 s on 8 vCPUs (AMD EPYC).", "r²SCAN+rVV10 single point of a molecule in VASP, after a rough start in RPBE (2 atoms): 199 s on 8 vCPUs (AMD EPYC).", "rev-vdW-DF2 single point of a molecule in VASP, after a rough start in RPBE (2 atoms): 129 s on 8 vCPUs (Intel Xeon).", "RPBE single point of a molecule in VASP, after a rough start in RPBE (2 atoms): 41 s on 8 vCPUs (AMD EPYC).", "HSE06-D3(BJ) single point of a molecule in VASP, after a rough start in RPBE (2 atoms): 54 s on 8 vCPUs (Intel Xeon).", "rev-vdW-DF2 single point in VASP, after a rough start in RPBE, 11 runs (84 to 86 atoms): 189 to 1,121 s each on 16 vCPUs (AMD EPYC, Intel Xeon).", "RPBE single point in VASP, after a rough start in RPBE, 11 runs (84 to 86 atoms): 174 to 741 s each on 16 vCPUs (AMD EPYC, Intel Xeon).", "HSE06-D3(BJ) single point in VASP, after a rough start in RPBE, 11 runs (84 to 86 atoms): 718 to 10,716 s each on 32 vCPUs (AMD EPYC, Intel Xeon).", "r²SCAN+rVV10 force constants by finite differences in VASP, 10 runs (84 to 86 atoms): 3,852 to 19,455 s each on 32 vCPUs (AMD EPYC, Intel Xeon).", "r²SCAN+rVV10 force constants by finite differences in VASP (2 atoms): 281 s on 8 vCPUs (AMD EPYC).", "single points on a second search's paths with the learned potential PET-MAD and D3(BJ) (86 atoms): 63 s on 4 vCPUs (AMD EPYC).", "r²SCAN+rVV10 search for saddles and their ends in VASP, with the learned potential PET-MAD choosing the steps (86 atoms): 14,770 s on 32 vCPUs (AMD EPYC).", "search for open lines to the bond with the learned potential PET-MAD and D3(BJ) (86 atoms): 305 s on 16 vCPUs (AMD EPYC).", "search for an intact product with the learned potential PET-MAD and D3(BJ) (86 atoms): 349 s on 16 vCPUs (AMD EPYC).", "r²SCAN+rVV10 search for a direct attack in VASP, with the learned potential PET-MAD choosing the steps (86 atoms): 1,448 s on 32 vCPUs (AMD EPYC)."]}